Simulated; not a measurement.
{"formula": "PtSb2", "space_group": "Pa-3", "property": "the elastic constants, and the bulk, shear and Young's moduli", "method": {"name": "small strains, starting from the crystal as relaxed in vdW-DF2", "program": "VASP 6.6.1", "run_in": "vdW-DF2", "as_run": ["VASP strained the relaxed crystal, in vdW-DF2."], "in_general": "The cell is strained slightly along each independent direction, its atoms are relaxed, and the elastic constants are read from the stresses, in the ground state's own method and magnetic order. The moduli are Hill's means for a dense polycrystal at 0 K. They say how a perfect crystal gives at first, and nothing of when it yields or breaks. Our DFT code, VASP or ABINIT gives the forces and stresses, and our own scripts fit the constants to them. Outside our DFT code they also relax the atoms, and they correct VASP's stress for its cutoff."}, "notes": ["VASP strained the relaxed crystal, in vdW-DF2."], "structure": {"cell": {"a": 6.815}, "sites": [["Pt", "4a", 0, 0, 0], ["Sb", "8c", 0.376, 0.376, 0.376]], "relaxed_in": "vdW-DF2", "starting_structure": "a measured one from the Crystallography Open Database"}, "values": {"bulk_modulus_in_GPa": 71, "shear_modulus_in_GPa": 38, "Young's_modulus_in_GPa": 97}, "notes_on_the_results": {"notes": ["Elastic constants in GPa (atoms relaxed under strains of about 2%): C₁₁ = 146, C₁₂ = 33.8, C₄₄ = 29.3.", "A polycrystal, by Hill's mean: bulk modulus 71.2 GPa, shear modulus 38.1 GPa, Young's modulus 97.1 GPa, Poisson's ratio 0.27."]}, "run_times": {"this_calculation": ["The learned potential PET-OMat, finite-difference Hessian to precondition DFT's relaxation, 2 runs (12 atoms): 9 s each on 4 vCPUs (AMD EPYC).", "VASP, vdW-DF2 relaxation in a fixed cell for the elastic constants, 2 runs (12 atoms, 9×9×9 k-mesh, 4 steps): 71 to 95 min each on 16 vCPUs (AMD EPYC).", "Together these used 44 vCPU-hours."]}}